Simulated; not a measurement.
{"formula": "Rb2Bi2(SeO3)3F2", "space_group": "Cm", "property": "a calculation that gave no result", "of": {"calculation": "a search for hops corrected by DFT", "settings": {"ion": "F", "by": "interstitial", "directions": 3}}, "method": {"name": "a search for hops corrected by DFT, for the crystal as relaxed in r²SCAN", "program": "UPET 0.3.1, and the DFT code"}, "notes": ["The remaining notes are on the crystal's structure and ground state.", "With spin–orbit coupling a gap in r²SCAN is usually too narrow, so it needn't be nearer the real one than the gap without."], "structure": {"cell": {"a": 13.189, "b": 5.971, "c": 7.719, "beta": 92.91}, "sites": [["Rb", "2a", 0, 0, 0], ["Rb", "2a", 0.4246, 0, 0.3419], ["Bi", "2a", 0.1151, 0, 0.5226], ["Bi", "2a", 0.7115, 0, 0.1821], ["Se", "2a", 0.3088, 0, 0.8973], ["Se", "2a", 0.6117, 0, 0.7498], ["Se", "2a", 0.8432, 0, 0.5623], ["O", "2a", 0.1878, 0, 0.8135], ["O", "2a", 0.5843, 0, 0.9635], ["O", "2a", 0.9415, 0, 0.4246], ["O", "4b", 0.0378, 0.2849, 0.6683], ["O", "4b", 0.2723, 0.2842, 0.4775], ["O", "4b", 0.3092, 0.2237, 0.0357], ["F", "4b", 0.0973, 0.2522, 0.2669]], "relaxed_in": "r²SCAN", "starting_structure": "a measured one from the Crystallography Open Database"}, "ground_state": {"method": "r²SCAN", "program": "dft", "energy_above_hull_meV_per_atom": 0, "magnetic_order": "none"}, "notes_on_the_results": {"notes": ["No barrier is given for interstitial F in all three directions, since one candidate hop's saddle wasn't reached or wasn't sought, and the learned potential's rough energy halfway along it, 0.41 eV in this supercell, leaves open that this hop gives a lower path, once 0.73 eV is allowed for that energy's error. The search ran in the learned potential PET-MAD, in a supercell of 72 atoms that repeats every 9.8 Å, with the crystal's lattice held. The interstitial is made by adding F⁻, against a uniform background charge. As the potential relaxes it in this supercell, without DFT, the interstitial can rest in several forms. Form A is at (0.80, 0.00, 0.93), with 1 Bi at 2.25 Å, 1 Rb at 2.70 Å, 3 O at 2.74 to 2.95 Å and 4 Se at 2.92 to 2.96 Å (2 atoms of O have moved up to 1.1 Å). Form B, which is 0.11 eV higher, is at (0.85, 0.18, 0.15), with 1 Bi at 2.18 Å, 4 O at 2.65 to 3.07 Å, 2 Rb at 2.66 Å and 1 Se at 2.75 Å (2 atoms of O have moved up to 1.6 Å). Form C, which is 0.23 eV higher, is at (0.71, 0.46, 0.22), with 1 Bi at 2.23 Å, 1 more Bi at 2.69 Å, 4 O at 2.65 to 3.00 Å, 2 Rb at 2.87 to 3.02 Å and 2 F at 2.39 to 2.65 Å. Form D, which is 0.27 eV higher, is a pair of F atoms 2.45 Å apart that share one F site. Form E, which is 0.52 eV higher, is at (0.76, 0.36, 0.64), with 1 Bi at 2.23 Å, 2 Se at 2.50 to 2.78 Å and 4 O at 2.55 to 2.95 Å (1 atom of O has moved 1.0 Å). Form F, which is 0.59 eV higher, is at (0.71, 0.35, 0.73), with 1 Bi at 2.24 Å, 2 Se at 2.41 to 2.60 Å and 4 O at 2.62 to 2.86 Å (1 atom of O has moved 1.5 Å). Form G, which is 0.77 eV higher, is at (0.99, 0.20, 0.69), with 1 Bi at 2.16 Å, 1 Se at 2.53 Å, 3 O at 2.60 to 2.93 Å and 1 Rb at 2.72 Å (1 atom of O has moved 1.8 Å). In r²SCAN, form A is the lowest, and form B is 0.06 eV higher, form C is 0.17 eV higher, form D is 0.21 eV higher, form F is 0.50 eV higher, form E is 0.51 eV higher and form G is 0.71 eV higher. Energies are counted from the interstitial's lowest form, and the potential's values, in the same supercell, are in brackets. Those values, all of the potential's other figures below and the lengths of the hops come from structures that the potential relaxed and DFT didn't. The interstitial's hops calculated in r²SCAN are one from form A to form D, in which 2 atoms move, but not in step, by 4.48 and 1.17 Å, with its saddle at 0.60 eV (0.62); one from form A to form E, of 3.17 Å, at 0.81 eV (0.78); one from form A to form G, of 3.30 Å, at 0.90 eV (0.90); one from form B to form E, of 4.82 Å, at 0.91 eV (0.88); one from form D to form G, in which 2 atoms move, but not in step, by 3.85 and 1.62 Å, at 1.03 eV (1.00). For the lowest interstitial, the form that is 0.21 eV higher and the form that is 0.50 eV higher, DFT's energy is that of a structure which the potential relaxed and DFT didn't. The potential's own energies, on structures that it relaxed and DFT didn't, give 1.00 eV in this supercell. Taken as they stand, DFT's give a path in all three directions at 1.03 eV. That figure is at best an upper limit, and doesn't count as a value. The path also needs 3 other kinds of hop, with lower saddles, which only the potential calculated. As the potential relaxes it, form C has equivalent places 0.5 Å apart, which the search counts as one. No saddle was sought for the step between them, so if the path needs that step, the barrier may be higher. The potential's own figures are also in doubt, since the interstitial's forms shift against each other by 0.18 eV between supercells of 72 and 288 atoms. In the supercell the potential has 0.45 eV for the saddle that limits its own easiest path, and on the same structures, with no atom moved, a second potential, PET-OMat, has 0.39 eV.", "The remaining notes are on the crystal's structure and ground state.", "Without spin–orbit coupling, a wide gap in r²SCAN of an oxide of Bi is typically within about 10% of the measured edge of absorption."]}, "run_times": {"this_calculation": ["The learned potential PET-MAD, relaxations and nudged elastic bands for an interstitial's hops, then single points of the smaller cell in PET-OMat (73 atoms, at least 55 paths, minima and saddles relaxed again with 289 atoms): 4.9 h on 16 vCPUs (AMD EPYC).", "The learned potential PET-MAD, finite-difference Hessian to precondition DFT's steps, 12 runs (73 atoms): 47 to 87 s each on 4 vCPUs, summing to 13 min.", "r²SCAN single point, 24 runs (73 atoms, 1 k-point, charged cell): 26 to 32 s each on 4 vCPUs, summing to 11 min.", "Together these used 80 vCPU-hours."]}}